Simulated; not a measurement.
{"formula": "Mg2Sn", "space_group": "Fm-3m", "property": "point defect", "of": {"defect": "Sb on Sn's site"}, "method": {"name": "HSE06 supercell at one k-point, with the atoms held where r²SCAN left them after a search in PBEsol, and corrected for its size", "program": "VASP 6.6.1, with our DFT code for the band gap and the permittivities, and pydefect 0.10.1 for the correction"}, "notes": ["Charges from +1 to −1 were calculated, in a supercell of 48 atoms whose images lie 11.7 Å apart. There, at one mean-value k-point, away from Γ, VASP relaxed nine defect structures with PBEsol, and then, with r²SCAN, the best at each charge that the defect held. A relaxation stops, often at its first step in the second functional, once it is predicted to gain under 4 meV more in the first or 8 meV in the second, and that gain is counted. One that runs out of steps may have up to 50 meV left. The size correction (after Kumagai and Oba) uses a static permittivity of 22.", "Only the nearest neighbours are listed, so longer bonds may be left out.", "A shallow level's depth isn't the hybrid's own, since the model takes its mass and permittivity from the study in r²SCAN.", "The values leave out spin–orbit coupling.", "The remaining notes are on the crystal's structure and ground state.", "With spin–orbit coupling a gap in r²SCAN is usually too narrow, so it needn't be nearer the real one than the gap without."], "caution": "Some of these results are doubtful; see the notes after them.", "structure": {"cell": {"a": 6.76}, "sites": [["Mg", "8c", 0.25, 0.25, 0.25], ["Sn", "4a", 0, 0, 0]], "relaxed_in": "r²SCAN", "starting_structure": "a measured one from the Crystallography Open Database"}, "values": {"host_band_gap_eV": 0.2, "stable_charges": [1, 0], "transition_levels": [{"charges": "+1/0", "above_valence_band_eV": 0.2, "below_conduction_band_eV": 0.0, "kind": "shallow donor"}]}, "ground_state": {"method": "r²SCAN", "program": "our DFT code", "energy_above_hull_meV_per_atom": 0, "magnetic_order": "none"}, "notes_on_the_results": {"notes": ["VASP then ran HSE06 on two of the defect's structures and on the perfect cell, with the atoms held. Those are the states that were stable in r²SCAN or might become so, and the hybrid hasn't tested any other charge. The valence-band top is the perfect cell's highest level, moved by r²SCAN's step from its k-point to the true top, and the gap of 0.2 eV is HSE06's by our DFT code.", "As the Fermi level rises through the gap, the defect's charge goes from +1 to 0. (+1/0) is shallow: no deeper state of its electron was found, and a hydrogen-like model with a calculated band mass of 0.24 free-electron masses binds it by under 0.01 eV. No negative state was found to be stable in the gap.", "Counting from the valence-band top, the study from r²SCAN's energies, in the same gap, has (+1/0) shallow, under 0.01 eV from the conduction-band bottom by a hydrogen-like model.", "At a charge of +1, it has 8 Mg at 2.99 Å, where Sn had 8 Mg at 2.93 Å.", "In HSE06 some of the charge is in a band at a charge of 0, so that state is left out.", "At a charge of −1 the extra electrons spread widely from each of the search's usual starting structures that settled in PBEsol, whose conduction band lies too low. So three distorted starting structures were relaxed again at a k-point where that band lies 0.54 eV higher. None gave a settled structure with those electrons localised in the gap. A DX centre isn't ruled out.", "These further numbers aren't settled. A state at a charge of 0 isn't counted, since some of the charge is in a band. If it is counted, then by HSE06's own states, at +1 and 0, (+1/0) lies 0.01 eV below the conduction-band bottom. The energy of so spread an electron depends on the cell. At its one k-point, the perfect crystal's lowest empty level lies 0.21 eV above the conduction-band bottom, and the electron gains up to 0.11 eV by exchange with itself.", "The remaining notes are on the crystal's structure and ground state.", "In r²SCAN, a gap as narrow as this crystal's is often half the real one, or less."], "on_the_method": {"known_error": "Twenty donors' levels were 0.13 eV from measured ones on average, but the eight deeper than 0.1 eV were 0.3 off and the worst 1.2."}}, "run_times": {"this_property": ["Our DFT code, r²SCAN single point (3 atoms, 5×5×5 k-mesh): 3 s on 4 vCPUs (Intel Xeon 6975P-C).", "Our DFT code, HSE06 single point with band energies (3 atoms, 6×6×6 k-mesh, bands at 2 k-points): 15 s on 16 vCPUs (Intel Xeon).", "Our DFT code, r²SCAN single point with band energies (3 atoms, 6×6×6 k-mesh, bands at 4 k-points): 3 s on 4 vCPUs (AMD EPYC).", "Our DFT code, r²SCAN DFPT Γ-point phonons, permittivity and Born charges with their ground state (3 atoms, 6×6×6 k-mesh, 9×9×9 k-mesh for the density and further k-points of its own for the field's response): 38 s on 4 vCPUs (AMD EPYC).", "pydefect, finite-size charge corrections, 9 runs: 2 to 3 s each on 4 vCPUs (AMD EPYC), summing to 22 s.", "Its runs, timed or not, include those on the perfect crystal, and the semilocal search for the defect's structures."]}}